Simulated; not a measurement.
{"formula": "K2PmPuO6", "space_group": "Fm-3m", "property": "magnetic ground state among collinear orders", "method": {"name": "r²SCAN", "program": "our DFT code", "known_error": "On compounds of Ce, Yb and the actinides in our tests, it told rightly whether a magnet has a net moment or is an antiferromagnet in 29 of 41, and gave moments to 30 of 43 that have no magnetic order."}, "notes": ["The moments are spins alone, and a site's is that within a sphere whose radius is about 0.4 of its atom's shortest bond.", "The values with spin–orbit coupling rest on a further run, with no atom moved and the spins started along c. All the others leave it out. That run, and the one without it on the same k-points, are VASP's in r²SCAN, since our DFT code can't add it with our PAW files that hold 4f electrons in the core. VASP's hold them there too. A small change in an actinide's spin doesn't show that the coupling matters little.", "Pm is calculated as trivalent, with its 4f electrons held in the core, so their moment and levels are left out. Its PAW file is pslibrary's, regenerated with an added f projector that was set by agreement with VASP.", "A partly filled 5f shell has several states in r²SCAN, and a calculation can end in one that is up to 0.1 eV per atom above the lowest, with another gap and another ranking of the magnetic orders.", "The moments on plutonium are the spins alone, without the orbital moment, which opposes the spin and is usually as large or larger. The real moments on plutonium, and their order, may be quite different, or they may vanish.", "r²SCAN puts the filled 5f levels of plutonium too high and the empty ones too low, so the real gap may be much wider than r²SCAN's, as it was by 1.5 to 2 eV in our tests of three dioxides.", "With spin–orbit coupling a gap in r²SCAN is usually too narrow, so it needn't be nearer the real one than the gap without.", "The ground state's values with spin–orbit coupling are our DFT code's without it, plus the changes that VASP finds in r²SCAN, since our DFT code can't add it with our PAW files that hold 4f electrons in the core."], "caution": "Some of these results are doubtful; see the notes after them.", "values": {"magnetic_order_without_4f_moments": "antiferromagnetic", "kind_of_order_is_decided_in_this_method": true, "net_moment_without_4f_moments_μB_per_formula_unit": 0.0, "site_moments_without_4f_moments_μB": {"Pu": [1.17, -1.17], "O": [0.06, -0.06]}, "with_spin_orbit": {"sizes_of_spin_moments_without_4f_moments_μB": {"Pu": 1.09}}, "without_it_on_the_same_k_points": {"sizes_of_spin_moments_without_4f_moments_μB": {"Pu": 1.16}}, "list_of_orders": [{"order": "the ground state's order (spins opposed in half of the Pu–Pu pairs at 6.11 Å)", "energy_meV_per_magnetic_atom": -3.8}, {"order": "parallel spins", "energy_meV_per_magnetic_atom": 0}, {"order": "spins opposed in 2/3 of the Pu–Pu pairs at 6.11 Å", "energy_meV_per_magnetic_atom": 0.2}, {"order": "no moments", "energy_meV_per_magnetic_atom": 699}]}, "structure": {"cell": {"a": 8.637}, "sites": [["K", "8c", 0.25, 0.25, 0.25], ["Pm", "4a", 0, 0, 0], ["Pu", "4b", 0.5, 0.5, 0.5], ["O", "24e", 0.2684, 0, 0]], "relaxed_in": "r²SCAN", "starting_structure": "a calculated one from the Alexandria database"}, "ground_state": {"method": "r²SCAN", "program": "our DFT code", "energy_above_hull_meV_per_atom": 0}, "notes_on_the_results": {"notes": ["By their coarse meshes of k-points, the list's energies can be several meV off.", "Spins are opposed in half of the Pu–Pu pairs at 6.11 Å and in all at 8.64 Å. The spins form alternating (111) layers, 5.0 Å apart. With its spins parallel, the net moment is 1.00 μB per formula unit, which counts the spin outside the spheres too.", "This is the lowest state found from four collinear starts. The list's distances and energies, per Pu, are from rougher runs with fewer k-points, on the structure relaxed from parallel spins. With the full k-points, and relaxed only where that promised a gain, this state lies 3.8 meV per Pu below parallel spins. Relaxing this order promised next to no gain, so its structure is the one to which the parallel start relaxed. In the list, the state at +699 is a metal.", "The ground state's band edges weren't searched for again with spin–orbit coupling, so its gap with that may be too wide."]}}